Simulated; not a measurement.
{"formula": "NiPd", "space_group": "Cmcm", "property": "Bader charges", "method": {"name": "r²SCAN, with Bader's analysis of the density", "program": "our DFT code", "known_error": "In our tests on over 100 crystals, our DFT code's and VASP's mean charges of an element differed by 0.01 e in the median, and by about 0.3 e at most, in perchlorates, where our DFT code's match a calculation with all the electrons."}, "notes": ["A Bader charge is not an oxidation state: in a salt it's usually smaller, and in an alloy it also counts how the atoms share the space.", "Our own script averages the atoms' charges, and gives any maximum of the density on a bond between two like atoms of a non-metal or metalloid to those atoms.", "Electrons between the atoms, as in an electride, count as an atom's unless the density has a maximum there.", "The remaining notes are on the crystal's structure and ground state.", "r²SCAN can give a metal moments that are too large, or that the real one lacks, and can choose the wrong order."], "caution": "The crystal's structure or ground state is in some doubt; see the notes after the results.", "structure": {"cell": {"a": 2.653, "b": 9.698, "c": 4.025}, "sites": [["Ni", "4c", 0, 0.0641, 0.25], ["Pd", "4c", 0, 0.3292, 0.25]], "relaxed_in": "r²SCAN", "starting_structure": "a calculated one from the Alexandria database"}, "values": {"mean_charges_e": {"Ni": 0.21, "Pd": -0.21}, "mean_basin_volumes_Å3": {"Ni": 10.9, "Pd": 15.0}}, "ground_state": {"method": "r²SCAN", "program": "our DFT code", "energy_above_hull_meV_per_atom": 87, "magnetic_order": "ferromagnetic"}, "notes_on_the_results": {"notes": ["The remaining notes are on the crystal's structure and ground state.", "Another structure of this formula, one from the Materials Project in space group R-3m, lies 38 meV per atom below the crystal."]}, "run_times": {"this_property": ["Our DFT code, r²SCAN single point with Bader charges (4 atoms, 4,480 k-points, spin-polarised): 47 s on 16 vCPUs (AMD EPYC)."]}}